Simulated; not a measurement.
{"formula": "La4AsPS2", "space_group": "P2/m", "property": "electric field gradients and quadrupole couplings", "method": {"name": "r²SCAN+rVV10", "program": "dft", "known_error": "In our tests on 74 crystals, 83 quadrupole couplings of various elements lay typically 10% from the measured ones, and within 25% four times in five, though small ones can be far off."}, "notes": ["The gradients are for atoms at rest. Vzz is the tensor's principal value of largest size. A coupling is the size of eQVzz/h, for the isotope's tabulated quadrupole moment Q (Stone, IAEA, INDC(NDS)-0833, 2021). A site's number counts its element's sites in the structure's order."], "caution": "Some of these results are doubtful; see the notes after them.", "structure": {"cell": {"a": 7.313, "b": 4.245, "c": 7.356, "beta": 109.56}, "sites": [["La", "2m", 0.2471, 0, 0.7455], ["La", "2n", 0.2498, 0.5, 0.2535], ["As", "1a", 0, 0, 0], ["P", "1f", 0, 0.5, 0.5], ["S", "1e", 0.5, 0.5, 0], ["S", "1g", 0.5, 0, 0.5]], "relaxed_in": "r²SCAN+rVV10", "starting_structure": "a calculated one from the Alexandria database"}, "values": {"sites": {"La1": {"Vzz_1e21_V_per_m2": 0.81, "asymmetry": 0.13, "isotope": "139La", "quadrupole_coupling_size_MHz": 4.03, "highest_NQR_line_MHz": 0.863}, "La2": {"Vzz_1e21_V_per_m2": 0.8, "asymmetry": 0.12, "isotope": "139La", "quadrupole_coupling_size_MHz": 3.96, "highest_NQR_line_MHz": 0.848}, "As": {"Vzz_1e21_V_per_m2": 1.19, "asymmetry": 0.01, "Vzz_axis": "at 54° to its shortest bond (to La)", "isotope": "75As", "quadrupole_coupling_size_MHz": 8.92, "highest_NQR_line_MHz": 4.46}, "P": {"Vzz_1e21_V_per_m2": 0.49, "asymmetry": 0.02}, "S1": {"Vzz_1e21_V_per_m2": -0.78, "asymmetry": 0.13, "isotope": "33S", "quadrupole_coupling_size_MHz": 1.3, "highest_NQR_line_MHz": 0.653}, "S2": {"Vzz_1e21_V_per_m2": -0.68, "asymmetry": 0.13, "isotope": "33S", "quadrupole_coupling_size_MHz": 1.14, "highest_NQR_line_MHz": 0.573}}}, "ground_state": {"method": "r²SCAN+rVV10", "program": "dft", "energy_above_hull_meV_per_atom": 3, "magnetic_order": "none"}, "notes_on_the_results": {"notes": ["By Löwdin's projections, As's p orbital along the axis of Vzz holds 1.31 electrons, and the two across it 1.31 each on average. These counts move charge from anions to cations, so they compare only between sites with like neighbours, and to about 0.03 electron. In our tests an imbalance of under 0.2 electron followed the gradient poorly.", "At La1, La2, P, S1 and S2, a coarser mesh of k-points may change the gradient by up to a quarter, or by 0.04 × 10²¹ V/m² where it is small."]}, "run_times": {"this_property": ["r²SCAN+rVV10 single point with electric field gradients, 2 runs (8 atoms): 15 s (864 k-points) and 37 s (1,936 k-points) on 16 vCPUs (AMD EPYC).", "r²SCAN+rVV10 single point (8 atoms, 420 k-points): 15 s on 16 vCPUs (AMD EPYC).", "Together these used 18 vCPU-minutes."]}}